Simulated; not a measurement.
{"formula": "Zr10CrSb4As", "space_group": "I422", "property": "magnetic ground state among collinear orders", "method": {"name": "r²SCAN", "program": "dft", "known_error": "On metals of V to Ni other than oxides and halides in our tests, it told rightly whether a magnet has a net moment or is an antiferromagnet in 82 of 96, made strong magnets' net moments 14% too large on average, and gave moments to 13 of 22 that have no magnetic order. Its competing phases and elements may have used any of our builds. Put on one zero, their energies agreed within 0.13 meV per atom in nine of ten, but about one magnetic run in fifty ended in another state."}, "notes": ["The moments are spins alone, and a site's is that within a sphere whose radius is about 0.4 of its atom's shortest bond.", "A label such as Zr1 counts that element's sites, in the structure's order.", "The values with spin–orbit coupling rest on a further run, with no atom moved and the spins started along c. All the others leave it out.", "r²SCAN puts the magnetic metals Cr, Fe and Co too low in energy beside many of their compounds, so one that has been made can seem unstable, most of all where that element is among its competing phases.", "Plain r²SCAN's moments in the antiferromagnetic metals that we tested were about right where the measured ones are large, but 1 to 2 μB too high where those are about 2 μB or less. Plain r²SCAN also gives moments, small or large, to many metals that have no magnetic order."], "caution": "Some of these results are doubtful; see the notes after them.", "values": {"magnetic_order": "antiferromagnetic", "kind_of_order_is_decided_in_this_method": true, "net_moment_μB_per_formula_unit": 0.0, "site_moments_μB": {"Zr1": [0.03, -0.03], "Zr2": [0.11, -0.11], "Cr": [2.83, -2.83]}, "with_spin_orbit": {"sizes_of_spin_moments_μB": {"Cr": 2.83}}, "without_it_on_the_same_k_points": {"sizes_of_spin_moments_μB": {"Cr": 2.84}}, "list_of_orders": [{"order": "the ground state's order (spins opposed in none of the Cr–Cr pairs at 5.50 Å and all at 8.34 Å)", "energy_meV_per_magnetic_atom": -45}, {"order": "spins opposed in none of the Cr–Cr pairs at 5.50 Å and half at 8.34 Å", "energy_meV_per_magnetic_atom": -1.8}, {"order": "parallel spins", "energy_meV_per_magnetic_atom": 0}, {"order": "spins opposed in all of the Cr–Cr pairs at 5.50 Å and half at 8.34 Å", "energy_meV_per_magnetic_atom": 2.5}]}, "structure": {"cell": {"a": 11.122, "c": 5.515}, "sites": [["Zr", "4c", 0, 0.5, 0], ["Zr", "16k", 0.0757, 0.2113, 0.7532], ["Cr", "2a", 0, 0, 0], ["Sb", "8j", 0.3367, 0.8367, 0.25], ["As", "2b", 0, 0, 0.5]], "relaxed_in": "r²SCAN", "starting_structure": "a calculated one, made by putting other elements into a structure from the Materials Project or the Crystallography Open Database and relaxing it with the learned potential PET-OMat"}, "ground_state": {"method": "r²SCAN", "program": "dft", "energy_above_hull_meV_per_atom": 31}, "notes_on_the_results": {"notes": ["By their coarse meshes of k-points, the list's energies can be several meV off.", "Spins are parallel out to 5.52 Å, and opposed in all of the Cr–Cr pairs at 8.33 Å and in none at 11.03 Å. The spins form alternating (100) layers, 5.6 Å apart.", "This is the lowest state found from five collinear starts. The list's distances and energies, per Cr, are from rougher runs with fewer k-points, on the structure relaxed from parallel spins. With the two compared states relaxed and with the full k-points, this state lies 43 meV per Cr below parallel spins. The list leaves out the state without moments, which lies at +311."]}}